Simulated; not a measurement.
{"formula": "LaIr3Ga4", "space_group": "P4/mmm", "property": "optical response and colour of a metal", "method": {"name": "r²SCAN", "program": "dft", "known_error": "In our tests on 21 metals, its reflectance near 633 nm missed the measured one by 4 percentage points in the median, but by 19 to 28 in copper, TiN and AuAl₂, and in an earlier test by 38 in VN."}, "notes": ["The spectrum is that of independent particles, without local fields or spin–orbit coupling. The free electrons' damping isn't calculated, but taken as 0.1 eV. The transitions between bands are smeared by 0.1 eV, and their lifetimes, which would smooth peaks and dips, are left out.", "A reflectance is a flat surface's at normal incidence, and the colour is that of its mirror reflection in daylight. They and ε are means over polarisations. The film is free-standing and has that mean ε, and the sunlight is AM1.5G. The sphere is far smaller than the wavelength, and a value for a range is a mean over photon energy. The dip is the lowest clear local minimum from 390 to 750 nm, and its place is only rough.", "r²SCAN misplaces the f levels of La, so the transitions from or to them are unreliable.", "The lowest plasmon is taken as the first energy at which ε₁ rises through zero with an ε₂ under 2, or under 5 if that zero is sharp. The strongest peak of energy loss can lie far higher. Over 8 eV ε₁ often grazes zero, so the plasmon can be many eV wide, and another zero could have counted. Its energy hasn't been tested against measurement."], "values": {"unscreened_plasma_energy_of_free_electrons_eV": 5.1, "least_unscreened_plasma_energy_over_polarisations_eV": 4.38, "polarisation_of_plasmon_and_onset": "across c", "lowest_plasmon_eV": 14.5, "interband_onset_eV": null, "reflectance_percent": {"450 nm": 52, "550 nm": 55, "633 nm": 54, "650 nm": 53}, "permittivity_at_633_nm": {"ε1": -0.12, "ε2": 20}, "dip_in_reflectance": {"wavelength_nm": 690, "reflectance_percent": 52}, "interband_ε2": {"0.5 eV": 75, "0.75 eV": 41, "1 eV": 30, "1.25 eV": 20, "1.5 eV": 16, "2 eV": 20, "3 eV": 14, "5 eV": 7.1}, "plasmonic_quality_−ε1/ε2_at_633_nm": 0.01, "colour_CIELAB": {"L*": 79, "a*": -2, "b*": 2, "C*": 3}, "sunlight_absorbed_by_an_opaque_piece_percent": 38, "daylight_through_a_10_nm_film_percent": 23, "width_of_hyperbolic_range_eV": 0.0, "absorption_of_a_small_sphere_in_water_um2_per_um3": {"400 to 700 nm": 15, "700 to 1350 nm": 6.4}, "mean_interband_ε2_from_800_to_2500_nm": 33}, "structure": {"cell": {"a": 4.2, "c": 8.315}, "sites": [["La", "1a", 0, 0, 0], ["Ir", "1b", 0, 0, 0.5], ["Ir", "2h", 0.5, 0.5, 0.1535], ["Ga", "4i", 0, 0.5, 0.3278]], "relaxed_in": "r²SCAN", "starting_structure": "a calculated one from the Alexandria database"}, "ground_state": {"method": "r²SCAN", "program": "dft", "energy_above_hull_meV_per_atom": 97, "magnetic_order": "none"}, "notes_on_the_results": {"notes": ["The free electrons' plasma energy is 5.10 eV (5.4 across c and 4.4 along c). The plasmon is given for light polarised across c, where the crystal conducts best. That polarisation's ε₁ first rises through zero at 1.67 eV, but with an ε₂ of 17 that is too damped to count as a plasmon. The lowest zero that is sharp, or has little loss, is the plasmon at 14.50 eV.", "Up to 8 eV, the mean ε₂ of the transitions between bands has a local peak of 6.9 at 7.1 eV. For light polarised across c, the ε₂ of the transitions between bands is already over 1 at 0.3 eV, the lowest energy that is looked at, so no onset is given. A clear window, in which it stays under 1 just above the plasmon, is looked for only where the plasmon lies under 5 eV.", "At 633 nm, by axis, ε is 1.5 + 20i across c and −3.5 + 21i along c. Depending on the polarisation, it reflects 52% across c and 58% along c, a contrast of 5 points by the unrounded values.", "The absorption of a small sphere of it in water has no strong, clear peak between 0.5 and 5 eV, but rises to 69 μm² per μm³ by 5 eV. The sphere's plasmon needs ε₁ near −3.5 and a small ε₂.", "From 1.67 eV to 2.33 eV, ε₁ is negative for one polarisation and positive for another, and that is the widest of several such stretches. But to count as hyperbolic it has to be larger in size than ε₂ in both, and no such range is 0.05 eV wide. Within that stretch it comes nearest at 1.84 eV, where ε is 2.9 + 18i across c and −3.6 + 20i along c."]}, "run_times": {"this_property": ["r²SCAN single point with independent-particle optics (8 atoms, 432 k-points, 133 bands, k·p interpolation between the k-points): 1.7 min on 4 vCPUs (Intel Xeon)."]}}